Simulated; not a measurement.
{"series": "The residual resistivity of Ta2Si (CuAl2 type) as it loses its order", "what_changes": "the long-range chemical order, and lastly the lattice", "about": "These values are gathered from the members' own records, and the series may have further members that aren't given here. A pair of members is compared in the methods that have both. The methods disagree on it if two put it in opposite orders, each by more than any stated margin, and it's otherwise too close to tell if one is within that margin. Signs are counted likewise. A percentage is null where the mean size is within the margin. Agreement between methods doesn't show that they're right.", "quantities": [{"quantity": "the residual resistivity, in µΩ·cm", "methods_and_checks": [{"for": ["an order of 0.74"], "about": "The Kubo–Greenwood formula on plane-wave DFT in VASP, with our own extrapolation from an added scattering rate η to none, in three random supercells of about 200 sites, with their atoms at rest after relaxations by a learned potential and then PBEsol. The cells' scatter leaves a value unsure by several per cent or more, in all the methods alike, so close members' order is unsure. We didn't calculate whether a crystal would hold so much disorder. We compared about 680 of our results with about 3 defects for each 100 sites, in PBEsol, with the dilute limit by another method and program, which they needn't match exactly. In hosts with ample carriers, about 530 defects with no spin gave a median of 0.99 times that limit, with four fifths between 0.78 and 1.22 times, and all between 0.3 and 2.5. Another 70 weak scatterers, whose limit is under 5 µΩ·cm, gave 0.8 to 2.3 times, and 34 that were run with spin 0.2 to 1.9. In semimetals and other hosts with few carriers, 46 gave 0.1 to 3.3 times. That leaves out the cases that we call unresolved and ten whose guests lay in another place, and no larger amount was compared. The functionals share these errors, so their spread is no bound on them. This method narrowly passed its lab check on crystals. r²SCAN (or PBEsol, for three with moments) was off by a factor of 1.32 on average, where our limit for passing is 1.35, against the measured residual resistivities of 21 crystals with 2 to 26% of vacancies or solutes. It gave 0.6 to 1.3 times the measured value, but 3.5 times for one nitride whose perfect crystal is unstable. It put in the right order all ten pairs that differ only in amount, and whose measured values differ by over 20%. None had interstitials or exchanged atoms, and none was of NiAl, TiN, Ru, Mo, Rh or Ir."}, {"for": ["amorphous"], "about": "The Kubo–Greenwood formula on plane-wave DFT in VASP, with our own extrapolation from an added scattering rate η to none, in three glasses of about 140 atoms that a learned potential quenched, with their atoms at rest after relaxations by a learned potential and then PBEsol. The cells' scatter leaves a value unsure by several per cent or more, in all the methods alike, so close members' order is unsure. We haven't tested the size of the glass's cell, or the speed of its quench. This method missed its lab check on glasses. r²SCAN (or PBEsol, for one with moments) was off by a factor of 1.5 on average, where our limit for passing is 1.35, against the measured resistivities of 14 amorphous alloys of transition metals with Si, Al or N. It was too low for 12 of them, and sevenfold too low for the richest in Si. It also put two of Ti with Si in the wrong order, among three pairs that differ only in composition. All were of two elements, only one had N, and none had Cu, Ru, Rh, Ir, B, C, O or two transition metals."}], "members": [{"member": "an order of 0.74", "note": "The perfect crystal should give zero, but gives 15 µΩ·cm in PBEsol and 15 µΩ·cm in LDA, as the fit can take low transitions between a crystal's own bands for scattering. But these cells' spectrum in PBEsol is flat on average up to 0.3 eV, and each method's value is within 10% of what its lowest 0.05 eV gives with no fit, so the fit probably doesn't err so here. Spin–orbit coupling, which these values lack, raised the resistivity of a lone defect of their sort by 58% in our other runs.", "r²SCAN": 158.0, "PBEsol": 151.0, "LDA": 148.0}, {"member": "amorphous", "r²SCAN": 184.0, "PBEsol": 176.0, "LDA": 173.0}], "agreement": {"margin": 2.0, "all methods": {"on_each_member's_sign": {"agree": 2, "disagree": 0}, "on_each_pair's_order": {"agree": 1, "disagree": 0}}, "PBEsol against r²SCAN": {"on_each_member's_sign": {"agree": 2, "disagree": 0}, "on_each_pair's_order": {"agree": 1, "disagree": 0}, "mean_difference": -7.5, "mean_absolute_difference_as_percent_of_the_mean_size": 4.4, "mean_absolute_difference_in_changes_between_members_as_percent_of_their_mean_size": 3.8}, "LDA against r²SCAN": {"on_each_member's_sign": {"agree": 2, "disagree": 0}, "on_each_pair's_order": {"agree": 1, "disagree": 0}, "mean_difference": -10.5, "mean_absolute_difference_as_percent_of_the_mean_size": 6.1, "mean_absolute_difference_in_changes_between_members_as_percent_of_their_mean_size": 3.8}}}]}